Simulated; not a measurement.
{"formula": "Rb2UTa3O12", "space_group": "R-3m", "property": "relaxed structure and formation energy", "method": {"name": "r²SCAN", "program": "dft", "known_error": "On compounds of Pa to Cm in our tests, with or without rVV10, it missed over 50 measured formation enthalpies by 0.07 to 0.08 eV per atom and 147 volumes by 2.2% on average. Its competing phases and elements may have used any of our builds. Put on one zero, their energies agreed within 0.13 meV per atom in nine of ten, but about one magnetic run in fifty ended in another state."}, "notes": ["A learned potential took the relaxation's first steps, and DFT finished it. No distortion of lower symmetry was looked for, except any that an order of spins or orbitals brings, so the crystal may be unstable against one.", "The values with spin–orbit coupling rest on a further run, with no atom moved and the spins started along c. All the others leave it out. With Pa to Cm we haven't tested the coupling's effect on the formation energy against measurement, and it can differ much between functionals and between programs.", "The hull is built from a list of measured and predicted phases of these elements, in the same method. Most of those were relaxed by a learned potential and then loosely by DFT, which in a few left the potential's cell as it was.", "In our tests the cohesive energies of 22 transition metals missed by 0.4 eV per atom on average, and a compound carries its elements' errors in proportion.", "In our tests the cohesive energies of Th to Cm missed by up to 1 eV per atom.", "The states at the Fermi level are averaged over about 0.1 eV.", "A label such as O1 counts that element's sites, in the structure's order.", "The formation energy is relative to bcc Rb, α-U, bcc Ta and O₂ molecules.", "Our list of phases has no other structure of this formula, so none was compared.", "Uranium has no stable isotope, so this crystal is radioactive.", "Without a U, r²SCAN can turn an insulating oxide or halide with moments into a metal.", "r²SCAN can give a metal moments that are too large, or that the real one lacks, and can choose the wrong order."], "caution": "Some of these results are doubtful; see the notes after them.", "structure": {"cell": {"a": 7.42, "c": 18.942}, "sites": [["Rb", "6c", 0, 0, 0.3936], ["U", "3a", 0, 0, 0], ["Ta", "9d", 0.5, 0, 0.5], ["O", "18h", 0.1255, 0.8745, 0.184], ["O", "18h", 0.1294, 0.8706, 0.936]], "relaxed_in": "r²SCAN", "before_relaxation": {"source": "a calculated one from the Alexandria database", "space_group": "R-3m", "cell": {"a": 7.495, "c": 19.074}, "sites": [["Rb", "6c", 0, 0, 0.39], ["U", "3a", 0, 0, 0], ["Ta", "9d", 0.5, 0, 0.5], ["O", "18h", 0.1251, 0.8749, 0.1843], ["O", "18h", 0.129, 0.871, 0.9361]]}}, "values": {"formation_energy_eV_per_atom": -2.89, "energy_above_hull_meV_per_atom": 65, "cohesive_energy_eV_per_atom": 6.5, "band_gap_eV": 0.0, "states_at_fermi_level_per_eV_per_atom": 0.36, "unenhanced_sommerfeld_coefficient_mJ_per_K2_per_mol_of_atoms": 0.85, "density_g_per_cm3": 6.31, "volume_Å3_per_atom": 16.73, "magnetic_order": "ferromagnetic", "kind_of_order_is_decided_in_this_method": false, "net_moment_μB_per_formula_unit": 0.72, "formation_energy_with_spin_orbit_eV_per_atom": -2.909, "band_gap_with_spin_orbit_eV": 0.0, "states_at_fermi_level_with_spin_orbit_per_eV_per_atom": 0.39, "dimensions_of_bonding": 3, "is_polar": false, "nearest_neighbours_Å": {"Ta–O": 1.96, "U–O": 2.06, "Rb–O": 3.16}, "neighbours": {"Rb": "15 O at 3.16 to 3.74 Å [3 more O at 4.29 Å]", "U": "6 O at 2.06 Å [UO₆ octahedron]", "Ta": "6 O (4 at 1.96 and 2 at 2.00 Å) [TaO₆ octahedron]", "O1": "2 Ta at 1.96 Å (142° apart) and 2 Rb at 3.16 and 3.55 Å", "O2": "1 Ta at 2.00 Å, 1 U at 2.06 Å and 3 Rb (1 at 3.52 and 2 at 3.74 Å)"}, "shortest_distances_of_other_pairs_Å": {"Ta–Ta": 3.71, "U–Ta": 3.82}, "lowest_mixture_of_other_formulas": [{"formula": "RbTa5O13", "space_group": "Pbcm", "share_of_atoms": 0.422, "formation_energy_eV_per_atom": -3.065, "structure_is_by_analogy": true}, {"formula": "Rb2U2O7", "space_group": "Imma", "share_of_atoms": 0.306, "formation_energy_eV_per_atom": -3.064, "structure_is_by_analogy": true}, {"formula": "Rb3Ta5O14", "space_group": "Pnma", "share_of_atoms": 0.244, "formation_energy_eV_per_atom": -2.962, "structure_is_from": "the Materials Project"}, {"formula": "O2", "space_group": "C2/m", "share_of_atoms": 0.028, "formation_energy_eV_per_atom": -0.028, "structure_is_from": "the Materials Project"}], "energy_above_that_mixture_meV_per_atom": 65}, "notes_on_the_results": {"notes": ["Its moments are too faint for the states to be ranked, so the kind of order isn't decided.", "Through its 6 O, U shares corners with 6 Ta. Through its 6 O, Ta shares corners with 2 U and 4 Ta (Ta–O–Ta 142°). That count leaves out Rb.", "The Rb₂U₂O₇ in the mixture lies 12 meV per atom below a measured form, which is in space group P2_1/c (COD 1529012).", "Its Fermi level lies about 0.3 eV below a gap of about 1.9 eV, with 1 hole between them for every 18 atoms."]}, "run_times": {"relaxation_and_ground_state": ["The learned potential PET-OMat, first guess at the structure, which DFT may not use (18 atoms): 13 s on 4 vCPUs (AMD EPYC).", "r²SCAN single point, 4 runs (18 atoms): from 16 s (3×3×3 k-mesh, spin-polarised) to 50 s (98 k-points, spin-polarised, light settings) on 4 vCPUs (Intel Xeon), summing to 2.1 min.", "r²SCAN single point, 7 runs (spin-polarised): from 10 s (18 atoms, 128 k-points, light settings) to 92 s (36 atoms, 64 k-points, light settings) on 16 vCPUs (Intel Xeon), summing to 5.7 min.", "r²SCAN relaxation (18 atoms, 5×5×5 k-mesh, spin-polarised, 6 steps): 94 s on 16 vCPUs (Intel Xeon).", "r²SCAN single point with band energies, 2 runs (18 atoms, 7×7×7 k-mesh, spin-polarised): 35 s (bands at 19 k-points) and 44 s (bands at 101 k-points) on 16 vCPUs (Intel Xeon).", "r²SCAN single point with density of states (18 atoms, 4×4×4 k-mesh, 8×8×8 k-mesh for the density of states, spin-polarised): 16 s on 16 vCPUs (Intel Xeon).", "r²SCAN+SOC single point with density of states (18 atoms, 4×4×4 k-mesh, 8×8×8 k-mesh for the density of states): 43 s on 16 vCPUs (Intel Xeon).", "Together these used 2.7 vCPU-hours."]}}